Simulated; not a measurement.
{"property": "capture of carriers at a defect's level", "host": "rutile GeO₂", "formula": "GeO2", "space_group": "P4_2/mnm", "defect": "Tc on a site of Ge", "symbol": "Tc_Ge", "level": "(+1/0)", "series": ["Capture at the levels of Tc_Ge in rutile GeO₂", "Capture at the (+1/0) level of Tc_Ge in rutile GeO₂, alone and with a neighbouring defect", "Capture at the (+1/0) level of defects on a site of Ge in rutile GeO₂", "Capture at the (+1/0) level of Tc on a cation's site, in several hosts"], "method": "Every value is calculated by DFT, and not measured, in our plane-wave PAW DFT code. Each is under its method's name: the screened hybrid HSE06; DD-r²SCAN, which is r²SCAN with a share of 1/ε∞ = 0.249 of unscreened exact exchange; the middle-range hybrid HISS; or plain r²SCAN, whose gap is too narrow. The cell has 144 sites, on r²SCAN's lattice, with one mean-value k-point and smooth cutoffs centred on 510 eV (HSE06 and HISS) and 540 eV (DD-r²SCAN and r²SCAN). Each charge's start came from a search of many sites, shapes and spins in r²SCAN and HSE06. HSE06 relaxed those starts. To find two states that a downhill path joins, one charge's structure is then given the other charge and relaxed. Each method relaxed both states at those spins, and followed each along the line through the minima, with closed shells kept unpolarised. Lower electronic states were searched for at both minima's structures, and not at the other points. The points take a looser SCF tolerance than the default, which moved a test's energy by under 0.2 meV. Where the carrier leaves its orbital on the defect, the difference of the two curves is extended as a straight line. Levels have Kumagai and Oba's correction (Phys. Rev. B 89, 195205), and count from that method's own band edges. The ions beyond the cell are added, as a second vibration that a point charge displaces, to the relaxation energies, Huang–Rhys factors, light, barriers and cross-sections. Cross-sections follow Alkauskas, Yan and Van de Walle (Phys. Rev. B 90, 075202), on each method's anharmonic curves. All take HSE06's electron–phonon coupling with the bands within 26 meV of the edge, uncorrected for the cell's charge, and a point charge's Sommerfeld factor at HSE06's harmonic mean mass. That analysis is by our own code. There is no spin–orbit coupling, dispersion term, vibrational entropy or narrowing of the gap by vibrations.", "lab_check": {"result": "This kind missed most of the marks that were set before it was compared with measurements. Only its levels passed. The figures are HSE06's, mostly for Si, Ge and GaN, and no gate oxide or silicon nitride was checked.", "levels": "Passed in HSE06 and DD-r²SCAN, and missed in the other two. 55 of 57 were found, and missed by 0.13 eV on average (10% of the gap), and by up to 0.67. DD-r²SCAN's missed by 0.13, HISS's by 0.18 and r²SCAN's by 0.28. Differences within a host missed by 0.14 eV, which is 90% of their mean size, though those over 0.2 eV had the right sign in 93% of pairs. The only three in oxides (Ga₂O₃ and ZnO) were all about 0.4 eV too shallow (34 to 71% of their depth). HSE06's gaps of GaN and AlN are 8% too narrow, and the other hybrids' 5 to 16% too wide. Oxides' gaps may be further off.", "relaxation_energies": "Missed. 20 were too large by 0.17 eV on average (53% of the measured mean), as an offset and not a factor, and the other hybrids' were larger still. In GaN about 0.07 eV of that comes from how the measured ones are defined. Changes within a host were good to 28%, and those over 0.1 eV had the right sign in 96% of pairs. Ten phonon energies were 37% too low, largely as they leave out the ions beyond the cell.", "light": "Missed. All 16 energies were too low, by 0.45 eV on average (17%; DD-r²SCAN's missed by 12% and HISS's by 11%) and by up to 1.3 in ZnO, though changes over 0.2 eV within a host all had the right sign. Ten widths in GaN were within 11% on average, but their order was unreliable.", "cross_sections": "Missed badly. 30 of 44 got a value. The 16 that release under three times their relaxation energy were off by a median factor of 10, and by up to 10⁵. The other 14 were off by a median factor of about 6,000, and by up to 10¹⁰ or more, nearly all too low, as were all 7 at attractive centres.", "barriers": "Missed. The cross-sections' own had a value for only 11, which missed by 0.02 eV on average, or as much as their size. Of the 16 classical barriers on the curves, 8 were under 0.1 eV, and the rest were 0.12 to 2.3 eV. So a high barrier or a small cross-section here doesn't show that the real capture is slow."}, "known_error": "A random sample, of 69 levels of 25 defects, was repeated in HSE06 in a cell about twice as large, at one k-point. In gaps over 2 eV the levels moved by 0.3% of the gap on average, the relaxation energies by 1.5% of their mean and the barriers by 5% of theirs. In narrower gaps those were 1.3%, 7% and 27%, the last mostly in a few cases. Cross-sections typically moved under twofold, but at worst by over 10⁵ (in Ge). By the later, fuller set of those repeats, about one in nine distances between the minima, and one in seven Huang–Rhys factors, moved by 10% or more. Searching 26 crossings in all coordinates changed their barriers by about 20% of their mean, and lowered 5 by over 0.1 eV. In a small cell, VASP's HSE06 repeated 172 sums of the two relaxation energies to 0.3% of their mean in the wider gaps, and to 0.5% in the narrower. In one more it ended in another electronic state, and was 55% higher. A barrier that rests on an extended curve is rough. Searching 47 defects again, with three times the random moves, found a state that was over 0.1 eV lower at 5 of their 154 stable charges (3%), all in oxides.", "definitions": "Q is the mass-weighted distance along the straight line from the higher charge's minimum (x = 0) to the lower's (x = 1). A charge's relaxation energy is its energy at the other's structure above its own minimum. Its phonon energy is from the cell's curvature along Q about that minimum, and its Huang–Rhys factor counts the phonons in its relaxation. A barrier on the curves is the least classical energy at which the two states meet, with the carrier at its band's edge. Tunnelling or a crossing off the line can make a real activation energy far lower, and a repulsive centre's field adds to it. Marcus's is (released − λ)²/4λ, for the mean relaxation energy λ, where the two are within twofold. A capture is inverted if it releases more than the final charge's relaxation energy. Light's energies are vertical ones, between the level and that band's edge. They're given where they lie in the gap and both charges keep the carrier on the defect, and don't show that it glows. A width is at half height, for a Gaussian. It takes one vibration along the line for all those in the cell, and so is narrower than they would give wherever soft and stiff ones both take part. A cross-section is for direct capture by many phonons alone, into one final structure, and is the coefficient over √(3kT/m), with the density-of-states mass. It leaves out capture through excited or hydrogen-like states, other vibrations, Auger capture and light, so a real one can be far larger. The carrier is taken to be in its band, though many oxides trap holes by themselves. A host's atom between the sites, with an empty site beside it, has sometimes just swung aside by about 1 Å, with its bonds whole. A small v is a vacancy.", "band_gap_eV": {"HSE06": 3.77, "DD-r²SCAN": 5.0, "HISS": 5.04, "r²SCAN": 2.5}, "level_above_valence_band_eV": {"HSE06": 1.29, "DD-r²SCAN": 1.58, "HISS": 1.51, "r²SCAN": 0.74}, "distance_between_the_minima_u½Å": {"HSE06": 1.0, "DD-r²SCAN": 1.07, "HISS": 1.11, "r²SCAN": 0.83}, "longest_move_of_an_atom_Å": {"HSE06": 0.07, "DD-r²SCAN": 0.08, "HISS": 0.09, "r²SCAN": 0.06}, "part_of_each_relaxation_energy_from_ions_beyond_the_cell_eV": 0.32, "states": [{"charge": 1, "net_spin_μB": 2, "structure_in_HSE06": "One Tc lies on a 6-fold site of Ge, with 6 O at 1.90 to 1.95 Å.", "relaxation_energy_eV": {"HSE06": 0.84, "DD-r²SCAN": 0.89, "HISS": 0.95, "r²SCAN": 0.74}, "phonon_energy_meV": {"HSE06": 67, "DD-r²SCAN": 66, "HISS": 67, "r²SCAN": 72}, "Huang_Rhys_factor": {"HSE06": 11.0, "DD-r²SCAN": 12.0, "HISS": 13.0, "r²SCAN": 9.3}}, {"charge": 0, "net_spin_μB": 3, "structure_in_HSE06": "One Tc lies on a 6-fold site of Ge, with 6 O at 1.97 to 1.98 Å.", "relaxation_energy_eV": {"HSE06": 0.9, "DD-r²SCAN": 0.96, "HISS": 1.02, "r²SCAN": 0.77}, "phonon_energy_meV": {"HSE06": 69, "DD-r²SCAN": 68, "HISS": 68, "r²SCAN": 74}, "Huang_Rhys_factor": {"HSE06": 12.0, "DD-r²SCAN": 13.0, "HISS": 14.0, "r²SCAN": 9.7}}], "electron_capture": {"reaction": "Tc_Ge(+1) + e⁻ → Tc_Ge(0)", "centre": "attractive", "energy_released_eV": {"HSE06": 2.48, "DD-r²SCAN": 3.42, "HISS": 3.53, "r²SCAN": 1.76}, "Marcus's_barrier_eV": {"HSE06": 0.75, "DD-r²SCAN": 1.68, "HISS": 1.65, "r²SCAN": 0.34}, "emitted_light_eV": {"HSE06": 1.58, "DD-r²SCAN": 2.45, "HISS": 2.51, "r²SCAN": 0.99}, "its_width_at_0_K_eV": {"HSE06": 0.63, "DD-r²SCAN": 0.64, "HISS": 0.66, "r²SCAN": 0.59}, "absorbed_light_that_frees_the_carrier_eV": {"HSE06": 3.32, "DD-r²SCAN": 4.3, "HISS": 4.48, "r²SCAN": 2.5}, "doubts_on_the_cross_section": "The coupling along the line is very weak, as it is where symmetry forbids it, so other vibrations, or a band just past the edge, may carry the capture. An attractive centre often captures much faster through its hydrogen-like states.", "direct_multiphonon_cross_section_at_300_K_cm²": {"HSE06": "under 1e-24", "DD-r²SCAN": "under 1e-24", "HISS": "under 1e-24", "r²SCAN": 2.8e-24}, "in_HSE06": {"coupling_eV_per_u½Å": 0.0, "coupling_taken_at": "Tc_Ge(0)", "Sommerfeld_factor_at_300_K": 6.5}}, "hole_capture": {"reaction": "Tc_Ge(0) + h⁺ → Tc_Ge(+1)", "centre": "neutral", "energy_released_eV": {"HSE06": 1.29, "DD-r²SCAN": 1.58, "HISS": 1.51, "r²SCAN": 0.74}, "barrier_rests_on_an_extended_curve_in": "HISS", "barrier_on_the_curves_eV": {"HSE06": 0.07, "r²SCAN": 0.0}, "Marcus's_barrier_eV": {"HSE06": 0.05, "DD-r²SCAN": 0.12, "HISS": 0.07, "r²SCAN": 0.0}, "emitted_light_eV": {"HSE06": 0.46, "DD-r²SCAN": 0.7, "HISS": 0.56}, "absorbed_light_that_frees_the_carrier_eV": {"HSE06": 2.19, "DD-r²SCAN": 2.55, "HISS": 2.53, "r²SCAN": 1.51}, "doubts_on_the_cross_section": "With the coupling at Tc_Ge(0) instead, HSE06 gives 5.3e-17 cm².", "direct_multiphonon_cross_section_at_300_K_cm²": {"HSE06": 3.2e-19, "DD-r²SCAN": 6.9e-20, "HISS": 2.3e-19, "r²SCAN": 7.4e-19}, "its_range_among_the_hybrids_in_decades": 0.7, "in_HSE06": {"coupling_eV_per_u½Å": 0.0007, "coupling_taken_at": "Tc_Ge(+1)", "Sommerfeld_factor_at_300_K": 1.0, "coefficient_at_300_K_cm³_per_s": 3.3e-12, "cross_section_cm²": {"150 K": 4.1e-19, "450 K": 3e-19}, "its_activation_energy_near_300_K_eV": -0.01}}, "agreement_between_methods": {"the_level_lies": {"in the gap's lower half": "HSE06, DD-r²SCAN, HISS and r²SCAN"}, "the_lower_barrier_on_the_curves_is": {"the hole's": "HSE06, DD-r²SCAN, HISS and r²SCAN"}, "the_electron's_capture_is": {"inverted": "HSE06, DD-r²SCAN, HISS and r²SCAN"}, "the_hole's_capture_is": {"inverted": "HSE06, DD-r²SCAN, HISS and r²SCAN"}, "range_of_λ_among_the_hybrids_as_percent_of_its_mean": 12}, "atoms_in_HSE06": {"orbital_that_takes_the_carrier": "By Löwdin's projections at x = 0.5 and one k-point, which can make like atoms differ, it has 58% on Tc1 (mostly d), 9% on O4 (mostly p), 9% on O3 (mostly p), 8% on O2 (mostly p) and 8% on O1 (mostly p), and 1% on the half of the atoms that is furthest from the defect.", "bonds_and_near_distances_that_change_most_Å_from_+1_to_0": ["Ge1–O1 1.964 → 1.895", "Ge2–O2 1.964 → 1.895", "O2–Tc1 1.898 → 1.966", "O1–Tc1 1.898 → 1.966", "O3–Tc1 1.920 → 1.978", "O4–Tc1 1.920 → 1.978"], "columns": "atom | place at x = 0, in Å from the defect's middle | move to x = 1, in Å | moments at x = 0 and 1, in μB | Bader charges likewise", "nearest_atoms": ["Tc1 | 0.00 0.00 0.00 | 0.00 0.00 0.00 | 1.55 2.35 | 2.52 2.27", "O3 | -1.36 1.36 0.00 | -0.04 0.04 0.00 | 0.02 0.07 | -1.20 -1.26", "O4 | 1.36 -1.36 0.00 | 0.04 -0.04 0.00 | 0.02 0.07 | -1.20 -1.26", "O5 | -0.88 -0.88 -1.51 | 0.00 0.00 -0.02 | 0.10 0.09 | -1.22 -1.26", "O6 | 0.88 0.88 1.51 | 0.00 0.00 0.02 | 0.10 0.09 | -1.22 -1.26", "Ge1 | 2.24 2.24 -1.44 | -0.03 -0.03 -0.01 | 0.01 0.01 | 2.63 2.63", "Ge2 | -2.24 -2.24 1.44 | 0.03 0.03 0.01 | 0.01 0.01 | 2.63 2.63"]}, "curves_in_HSE06": {"columns": "x | Q in u½Å | the cell's energy in eV above its own minimum, of Tc_Ge(+1) | of Tc_Ge(0). Brackets mark a point that the curve leaves out, as one charge's electrons are changing their state there or before it, and a dash one that wasn't obtained.", "points": ["-2.12 | -2.11 | 2.609 | (5.513)", "-1.57 | -1.57 | 1.407 | 3.875", "-1.04 | -1.04 | 0.607 | 2.425", "-0.51 | -0.51 | 0.145 | 1.326", "0.00 | 0.00 | 0.000 | 0.576", "0.25 | 0.25 | 0.033 | 0.324", "0.50 | 0.50 | 0.132 | 0.144", "0.75 | 0.75 | 0.293 | 0.036", "1.00 | 1.00 | 0.513 | 0.000", "1.49 | 1.49 | 1.113 | 0.140", "2.02 | 2.02 | (1.997) | 0.600", "2.56 | 2.56 | – | 1.401", "3.13 | 3.12 | – | 2.602"]}, "host_crystal": {"primitive_cell_Å": ["0.0000 0.0000 2.8701", "4.4116 0.0000 0.0000", "0.0000 4.4116 0.0000"], "supercell_matrix": [[3, 0, 2], [-3, 2, 0], [-3, 0, 2]], "nearest_image_Å": 12.3, "means_over_directions_in_r²SCAN": {"optical_permittivity": 4.02, "static_permittivity": 13.1, "mean_longitudinal_optical_phonon_meV": 91}, "masses_of_one_band_and_valley_in_HSE06": {"electron": {"density_of_states": 0.27, "harmonic_mean": 0.27}, "hole": {"density_of_states": 1.3, "harmonic_mean": 1.3}}}, "run_times": ["HSE06 relaxation and search for lower electronic states in our DFT code, 3 runs (144 atoms): 22 to 47 s each on one H100.", "HSE06 in our DFT code: both charges' relaxations, the points of both curves, and the searches for lower electronic states (144 atoms): 235 s on one H100.", "HSE06 relaxation of the perfect supercell, and band edges in the primitive cell, in our DFT code (144 atoms): 15 s on one H100.", "HSE06 electron–phonon couplings with the band edges in our DFT code (144 atoms): 142 s on one H100.", "DD-r²SCAN in our DFT code: both charges' relaxations, the points of both curves, and the searches for lower electronic states (144 atoms): 254 s on one H100.", "DD-r²SCAN relaxation of the perfect supercell, and band edges in the primitive cell, in our DFT code (144 atoms): 16 s on one H100.", "HISS in our DFT code: both charges' relaxations, the points of both curves, and the searches for lower electronic states (144 atoms): 261 s on one H100.", "HISS relaxation of the perfect supercell, and band edges in the primitive cell, in our DFT code (144 atoms): 26 s on one H100.", "r²SCAN in our DFT code: both charges' relaxations, the points of both curves, and the searches for lower electronic states (144 atoms): 938 s on 32 vCPUs (AMD EPYC 9755).", "r²SCAN relaxation of the perfect supercell, and band edges in the primitive cell, in our DFT code (144 atoms): 33 s on 32 vCPUs (Intel Xeon)."]}